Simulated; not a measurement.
{"formula": "Fe3O4", "space_group": "Fd-3m", "property": "the optical frequencies, with the atoms that move in each", "method": {"name": "lattice dynamics at Γ, starting from the crystal as relaxed in vdW-DF3-opt2", "program": "VASP 6.6.1", "run_in": "vdW-DF3-opt2", "as_run": ["VASP calculated the vibrations at Γ from displacements in vdW-DF3-opt2, for the relaxed crystal, in its magnetic order."], "in_general": "The harmonic frequencies at the zone centre of the primitive cell are calculated in the ground state's own method and magnetic order, for a metal or an insulator. They leave out the longitudinal shift, anharmonicity and the rest of the zone, so they can't show that a crystal is stable. Against 15 or more crystals' measurements, r²SCAN's and HSE06's highest frequency was typically 2 or 3% off, more if soft. Our DFT code gives the force constants, or VASP the forces on displaced atoms, from which our own scripts take them. The scripts impose the crystal's symmetry and the acoustic sum rule, and find the modes.", "caveats": ["The ground state's runs didn't search the filling of the open d or f shell, so a state of lower energy, perhaps with a gap, may have been missed."]}, "notes": ["VASP calculated the vibrations at Γ from displacements in vdW-DF3-opt2, for the relaxed crystal, in its magnetic order."], "structure": {"origin_choice": 2, "cell": {"a": 8.314}, "sites": [["Fe", "8a", 0.125, 0.125, 0.125], ["Fe", "16d", 0.5, 0.5, 0.5], ["O", "32e", 0.2545, 0.2545, 0.2545]], "relaxed_in": "vdW-DF3-opt2", "starting_structure": "a measured one from the Crystallography Open Database"}, "values": {"lowest_optical_vibration_at_Γ_in_cm⁻¹": 139, "highest_vibration_at_Γ_without_the_longitudinal_shift_in_cm⁻¹": 616}, "notes_on_the_results": {"notes": ["Optical vibrations at Γ in cm⁻¹, each with the element that has the largest share of its kinetic energy: 139 (×3, 91% Fe), 162 (×3, 87% Fe), 180 (×2, 98% Fe), 201 (×3, 79% Fe), 272 (×2, 100% O), 275 (×3, 100% O), 291 (97% Fe), 326 (×3, 72% O), 329 (×3, 99% Fe), 355 (×3, 91% O), 405 (×3, 92% O), 427 (×2, 98% O), 544 (×3, 87% O), 559 (×3, 86% O), 604 (100% O), 616 (97% O).", "Each element's frequency in cm⁻¹, if one of its atoms moved in every primitive cell, all in step, with the other atoms held, as a root mean square over sites and directions: Fe 248 and O 414. The root mean square of all the frequencies at Γ, with the three acoustic ones as zero, is 353 cm⁻¹."]}, "run_times": {"this_calculation": ["VASP, vdW-DF3-opt2 forces in one displaced cell for Γ phonons, 4 runs (14 atoms, 9×9×9 k-mesh, spin-polarised): 17 to 42 min each on 16 vCPUs (AMD EPYC), summing to 2.2 h."]}}